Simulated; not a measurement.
{"formula": "Zr3CuZn3", "space_group": "Imm2", "property": "relaxed structure and formation energy", "method": {"name": "r²SCAN", "program": "dft", "known_error": "On alloys and other crystals with few anions or none in our tests, it missed measured formation enthalpies by 0.05 eV per atom and volumes by 1.5% on average. Its competing phases and elements may have used any of our builds. Put on one zero, their energies agreed within 0.13 meV per atom in nine of ten, but about one magnetic run in fifty ended in another state."}, "notes": ["A learned potential took the relaxation's first steps, and DFT finished it. No distortion of lower symmetry was looked for, except any that an order of spins or orbitals brings, so the crystal may be unstable against one.", "The hull is built from a list of measured and predicted phases of these elements, in the same method. Most of those were relaxed by a learned potential and then loosely by DFT, which in a few left the potential's cell as it was.", "In our tests the cohesive energies of 22 transition metals missed by 0.4 eV per atom on average, and a compound carries its elements' errors in proportion.", "The states at the Fermi level are averaged over about 0.1 eV.", "A label such as Zr1 counts that element's sites, in the structure's order.", "The formation energy is relative to ω-Zr (lower in r²SCAN than its usual form), fcc Cu and hcp Zn.", "Our list of phases has no other structure of this formula, so none was compared."], "caution": "Some of these results are doubtful; see the notes after them.", "values": {"formation_energy_eV_per_atom": -0.243, "energy_above_hull_meV_per_atom": 65, "cohesive_energy_eV_per_atom": 3.87, "band_gap_eV": 0.0, "states_at_fermi_level_per_eV_per_atom": 0.62, "unenhanced_sommerfeld_coefficient_mJ_per_K2_per_mol_of_atoms": 1.47, "density_g_per_cm3": 7.14, "volume_Å3_per_atom": 17.72, "magnetic_order": "ferromagnetic", "kind_of_order_is_decided_in_this_method": true, "net_moment_μB_per_formula_unit": 1.69, "dimensions_of_bonding": 3, "is_polar": true, "nearest_neighbours_Å": {"Cu–Zn": 2.41, "Zn–Zn": 2.5, "Zr–Cu": 2.85, "Zr–Zn": 2.85}, "neighbours": {"Zr1": "5 Zn (4 at 2.85 and 1 at 2.98 Å), 2 Cu at 2.85 Å and 6 Zr (2 at 3.24 and 4 at 3.27 Å)", "Zr2": "7 Zn (4 at 2.87 and 3 at 2.93 Å) and 6 Zr (2 at 3.24 and 4 at 3.27 Å)", "Zr3": "4 Cu at 2.89 Å, 8 Zn (4 at 2.94, 2 at 2.95 and 2 at 3.08 Å) and 2 Zr at 3.24 Å", "Cu": "3 Zn (1 at 2.41 and 2 at 2.48 Å) and 6 Zr (2 at 2.85 and 4 at 2.89 Å)", "Zn1": "2 Cu at 2.48 Å (116° apart) and 7 Zr (4 at 2.85, 1 at 2.93 and 2 at 2.95 Å)", "Zn2": "4 Zn (2 at 2.50 and 2 at 3.24 Å, the nearest two 115° apart) and 7 Zr (4 at 2.87, 1 at 2.98 and 2 at 3.08 Å)", "Zn3": "1 Cu at 2.41 Å, 2 Zn at 2.50 Å and 6 Zr (2 at 2.93 and 4 at 2.94 Å)"}, "shortest_distances_of_other_pairs_Å": {"Cu–Cu": 3.24}, "lowest_mixture_of_other_formulas": [{"formula": "ZrZn", "space_group": "Pm-3m", "share_of_atoms": 0.524, "formation_energy_eV_per_atom": -0.322, "structure_is_from": "the Materials Project"}, {"formula": "Zr3Cu2Zn4", "space_group": "P-6", "share_of_atoms": 0.375, "formation_energy_eV_per_atom": -0.321, "structure_is_from": "our own calculations"}, {"formula": "Zr7Cu10", "space_group": "Cmce", "share_of_atoms": 0.101, "formation_energy_eV_per_atom": -0.183, "structure_is_from": "the Materials Project"}], "energy_above_that_mixture_meV_per_atom": 65}, "structure": {"cell": {"a": 3.244, "b": 4.208, "c": 18.181}, "sites": [["Zr", "2a", 0, 0, 0], ["Zr", "2a", 0, 0, 0.3955], ["Zr", "2b", 0, 0.5, 0.1922], ["Cu", "2b", 0, 0.5, 0.629], ["Zn", "2a", 0, 0, 0.5564], ["Zn", "2a", 0, 0, 0.836], ["Zn", "2b", 0, 0.5, 0.7616]], "relaxed_in": "r²SCAN", "before_relaxation": {"source": "a calculated one from the Alexandria database", "space_group": "Imm2", "cell": {"a": 3.182, "b": 4.276, "c": 18.523}, "sites": [["Zr", "2a", 0, 0, 0], ["Zr", "2a", 0, 0, 0.4009], ["Zr", "2b", 0, 0.5, 0.1957], ["Cu", "2b", 0, 0.5, 0.6317], ["Zn", "2a", 0, 0, 0.5591], ["Zn", "2a", 0, 0, 0.8387], ["Zn", "2b", 0, 0.5, 0.7647]]}}, "notes_on_the_results": {"notes": ["DFT often gives a metal weak moments that the real one lacks, so this one's may not be real."]}, "run_times": {"relaxation_and_ground_state": ["The learned potential PET-MAD, first guess at the structure, which DFT may not use (7 atoms): 14 s on 4 vCPUs (Intel Xeon).", "r²SCAN single point, 10 runs (7 atoms): from 7 s (336 k-points, light settings) to 29 s (336 k-points, spin-polarised, light settings) on 4 vCPUs (AMD EPYC), summing to 2.8 min.", "r²SCAN single point, 3 runs (spin-polarised): from 16 s (7 atoms, 675 k-points) to 82 s (14 atoms, 144 k-points, light settings) on 16 vCPUs (AMD EPYC), summing to 2.2 min.", "r²SCAN relaxation (7 atoms, 288 k-points, spin-polarised, 5 steps): 25 s on 16 vCPUs (AMD EPYC).", "r²SCAN relaxation (7 atoms, 288 k-points, 5 steps): 16 s on 4 vCPUs (AMD EPYC).", "r²SCAN single point with band energies (7 atoms, 675 k-points, bands at 282 k-points, spin-polarised): 33 s on 16 vCPUs (AMD EPYC).", "Together these used 63 vCPU-minutes."]}}